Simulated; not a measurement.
{"formula": "ZnGeP2", "space_group": "I-42d", "property": "the optical frequencies, with the atoms that move in each", "method": {"name": "lattice dynamics at Γ, starting from the crystal as relaxed in HSEsol", "program": "our DFT code", "run_in": "HSEsol", "as_run": ["Our DFT code calculated the vibrations at Γ by perturbation theory in HSEsol, for the relaxed crystal. The force constants come from a coarser k-mesh than usual, and are corrected by the change that r²SCAN shows between the two."], "in_general": "The harmonic frequencies at the zone centre of the primitive cell are calculated in the ground state's own method and magnetic order, for a metal or an insulator. They leave out the longitudinal shift, anharmonicity and the rest of the zone, so they can't show that a crystal is stable. Against 15 or more crystals' measurements, r²SCAN's and HSE06's highest frequency was typically 2 or 3% off, more if soft. Our DFT code gives the force constants, or VASP the forces on displaced atoms, from which our own scripts take them. The scripts impose the crystal's symmetry and the acoustic sum rule, and find the modes."}, "notes": ["Our DFT code calculated the vibrations at Γ by perturbation theory in HSEsol, for the relaxed crystal. The force constants come from a coarser k-mesh than usual, and are corrected by the change that r²SCAN shows between the two."], "structure": {"cell": {"a": 5.424, "c": 10.655}, "sites": [["Zn", "4a", 0, 0, 0], ["Ge", "4b", 0, 0, 0.5], ["P", "8d", 0.256, 0.25, 0.125]], "relaxed_in": "HSEsol", "starting_structure": "a measured one from the Crystallography Open Database"}, "values": {"lowest_optical_vibration_at_Γ_in_cm⁻¹": 100, "highest_vibration_at_Γ_without_the_longitudinal_shift_in_cm⁻¹": 411}, "notes_on_the_results": {"notes": ["Optical vibrations at Γ in cm⁻¹, each with the element that has the largest share of its kinetic energy: 100 (×2, 61% Zn), 125 (49% Zn), 126 (66% Zn), 147 (×2, 53% Ge), 209 (×2, 53% Zn), 251 (66% Ge), 328 (100% P), 336 (100% P), 336 (×2, 80% P), 348 (75% P), 375 (100% P), 377 (×2, 71% P), 395 (×2, 75% P), 398 (85% P), 411 (81% P). In a polar crystal these are the transverse frequencies.", "Each element's frequency in cm⁻¹, if one of its atoms moved in every primitive cell, all in step, with the other atoms held, as a root mean square over sites and directions: Zn 180, Ge 232 and P 337. The root mean square of all the frequencies at Γ, with the three acoustic ones as zero, is 280 cm⁻¹."]}, "run_times": {"this_calculation": ["Our DFT code, HSEsol DFPT Γ-point phonons with their ground state (8 atoms, 75 k-points): 8.3 min on 16 vCPUs (AMD EPYC).", "Our DFT code, r²SCAN DFPT Γ-point phonons with their ground state, 2 runs (8 atoms): 55 s (75 k-points) and 60 s (5×5×5 k-mesh) on 16 vCPUs.", "Together these used 2.7 vCPU-hours."]}}